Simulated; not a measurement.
{"series": "Wet etching of SiCl₃–Cl, with 3 further water molecules", "what_changes": "the etchant", "about": "These values are gathered from the members' own records, and the series may have further members that aren't given here. A pair of members is compared in the methods that have both. The methods disagree on it if two put it in opposite orders, each by more than any stated margin, and it's otherwise too close to tell if one is within that margin. Signs are counted likewise. A percentage is null where the mean size is within the margin. Agreement between methods doesn't show that they're right.", "quantities": [{"quantity": "the free-energy barrier at 25 °C, in kJ/mol, as the largest rise from the separate reactants, their complex or an intermediate", "methods_and_checks": ["Each cluster is a free molecule, whose name gives the bond that breaks after a dash, or as atoms 1 and 2 of its SMILES, and one step's rate isn't a film's etch rate. The functionals' values are def2-TZVPD single points by PySCF 2.15.1, in SMD water unless another continuum is named, on B3LYP-D4's structures, which a learned potential proposed, and with B3LYP-D4's vibrations. Any CCSD(T) is Psi4 1.11's DLPNO, with MP2's correction to the basis limit and ωB97M-V's solvation. The separate reactants are the cluster alone, and the etchant with its waters, each at 1 mol/L but for water, which is pure. Every method's barrier is along the path whose top is the lowest found by ωB97M-V, though it may start from a minimum beside that path, and every method's highest free energy is on that same path, which needn't be the lowest by the other methods. These calculations missed their check against measurements. ωB97M-V's barriers are 13 kJ/mol (17%) off on average for molecules in water, and order 49 of 53 clearly different pairs rightly, but its differences are about as far off as the measured ones are large. Against films' etch rates it's 27 kJ/mol (30%) off for Si, Ge and their compounds, and 44 (54%) too low for metals' oxides. It orders only 24 of 35 clear pairs of films rightly, and wrongly makes nitride faster than silica in dilute HF, and Ge slower than Si in H₂O₂.", {"for": ["OH⁻", "H₃O⁺ (hydrolysis)", "water, helped by HF"], "about": "Water's own path also runs in such a bath, so a barrier above water's doesn't mean that this etchant slows the step."}, {"for": ["H₃O⁺ (hydrolysis)"], "about": "H₃O⁺ has to stay beside the bond, and one of its own few waters attacks, so its barrier is probably higher than in a bath. "}], "members": [{"member": "water", "note": "Associative.", "ωB97M-V": 46.2, "PBE0-D3(BJ)": 52.0, "r²SCAN-D4": 49.5, "LC-ωPBE-D3(BJ)": 50.9, "CCSD(T)": 51.3, "ωB97M-V in C-PCM": 47.8}, {"member": "OH⁻", "note": "Associative.", "ωB97M-V": 51.1, "PBE0-D3(BJ)": 55.8, "r²SCAN-D4": 51.9, "LC-ωPBE-D3(BJ)": 56.2, "CCSD(T)": 56.2, "ωB97M-V in C-PCM": 48.8}, {"member": "H₃O⁺ (hydrolysis)", "note": "Associative.", "PBE0-D3(BJ)": 82.6, "r²SCAN-D4": 80.3, "LC-ωPBE-D3(BJ)": 84.3, "CCSD(T)": 90.3, "ωB97M-V in C-PCM": 102.1}, {"member": "HF", "note": "Associative.", "ωB97M-V": 58.1, "PBE0-D3(BJ)": 61.9, "r²SCAN-D4": 53.9, "LC-ωPBE-D3(BJ)": 61.8, "CCSD(T)": 68.9, "ωB97M-V in C-PCM": 67.2}, {"member": "F⁻", "note": "Associative. Its record lists a doubt.", "ωB97M-V": 39.5, "PBE0-D3(BJ)": 46.3, "r²SCAN-D4": 39.7, "LC-ωPBE-D3(BJ)": 45.2, "CCSD(T)": 44.0, "ωB97M-V in C-PCM": 42.8}, {"member": "HF₂⁻", "note": "Associative.", "ωB97M-V": 51.4, "PBE0-D3(BJ)": 58.4, "r²SCAN-D4": 51.7, "LC-ωPBE-D3(BJ)": 60.4, "CCSD(T)": 58.3, "ωB97M-V in C-PCM": 50.4}, {"member": "water, helped by HF", "note": "Associative.", "ωB97M-V": 57.5, "PBE0-D3(BJ)": 61.9, "r²SCAN-D4": 55.9, "LC-ωPBE-D3(BJ)": 60.3, "CCSD(T)": 68.9, "ωB97M-V in C-PCM": 63.4}]}, {"quantity": "the path's highest free energy above the separate reactants at 25 °C, in kJ/mol", "methods_and_checks": ["Each cluster is a free molecule, whose name gives the bond that breaks after a dash, or as atoms 1 and 2 of its SMILES, and one step's rate isn't a film's etch rate. The functionals' values are def2-TZVPD single points by PySCF 2.15.1, in SMD water unless another continuum is named, on B3LYP-D4's structures, which a learned potential proposed, and with B3LYP-D4's vibrations. Any CCSD(T) is Psi4 1.11's DLPNO, with MP2's correction to the basis limit and ωB97M-V's solvation. The separate reactants are the cluster alone, and the etchant with its waters, each at 1 mol/L but for water, which is pure. Every method's barrier is along the path whose top is the lowest found by ωB97M-V, though it may start from a minimum beside that path, and every method's highest free energy is on that same path, which needn't be the lowest by the other methods. These calculations missed their check against measurements. ωB97M-V's barriers are 13 kJ/mol (17%) off on average for molecules in water, and order 49 of 53 clearly different pairs rightly, but its differences are about as far off as the measured ones are large. Against films' etch rates it's 27 kJ/mol (30%) off for Si, Ge and their compounds, and 44 (54%) too low for metals' oxides. It orders only 24 of 35 clear pairs of films rightly, and wrongly makes nitride faster than silica in dilute HF, and Ge slower than Si in H₂O₂.", {"for": ["OH⁻", "H₃O⁺ (hydrolysis)", "water, helped by HF"], "about": "Water's own path also runs in such a bath, so a barrier above water's doesn't mean that this etchant slows the step."}, {"for": ["H₃O⁺ (hydrolysis)"], "about": "H₃O⁺ has to stay beside the bond, and one of its own few waters attacks, so its barrier is probably higher than in a bath. "}], "members": [{"member": "water", "ωB97M-V": 46.2, "PBE0-D3(BJ)": 52.0, "r²SCAN-D4": 49.5, "LC-ωPBE-D3(BJ)": 50.9, "CCSD(T)": 51.3, "ωB97M-V in C-PCM": 47.8}, {"member": "OH⁻", "ωB97M-V": 51.1, "PBE0-D3(BJ)": 55.8, "r²SCAN-D4": 51.9, "LC-ωPBE-D3(BJ)": 56.2, "CCSD(T)": 56.2, "ωB97M-V in C-PCM": 48.8}, {"member": "H₃O⁺ (hydrolysis)", "PBE0-D3(BJ)": 82.6, "r²SCAN-D4": 80.3, "LC-ωPBE-D3(BJ)": 84.3, "CCSD(T)": 90.3, "ωB97M-V in C-PCM": 102.1}, {"member": "HF", "ωB97M-V": 58.1, "PBE0-D3(BJ)": 61.9, "r²SCAN-D4": 53.9, "LC-ωPBE-D3(BJ)": 61.8, "CCSD(T)": 68.9, "ωB97M-V in C-PCM": 67.2}, {"member": "F⁻", "ωB97M-V": 39.5, "PBE0-D3(BJ)": 46.3, "r²SCAN-D4": 39.7, "LC-ωPBE-D3(BJ)": 45.2, "CCSD(T)": 44.0, "ωB97M-V in C-PCM": 42.8}, {"member": "HF₂⁻", "ωB97M-V": 51.4, "PBE0-D3(BJ)": 58.4, "r²SCAN-D4": 51.7, "LC-ωPBE-D3(BJ)": 60.4, "CCSD(T)": 58.3, "ωB97M-V in C-PCM": 50.4}, {"member": "water, helped by HF", "ωB97M-V": 54.2, "PBE0-D3(BJ)": 61.9, "r²SCAN-D4": 51.5, "LC-ωPBE-D3(BJ)": 60.3, "CCSD(T)": 68.9, "ωB97M-V in C-PCM": 63.4}]}, {"quantity": "the free energy of the whole reaction with the neutral reagent, between separate molecules with no explicit water at 25 °C, in kJ/mol", "methods_and_checks": ["Each cluster is a free molecule, whose name gives the bond that breaks after a dash, or as atoms 1 and 2 of its SMILES, and one step's rate isn't a film's etch rate. The functionals' values are def2-TZVPD single points by PySCF 2.15.1, in SMD water unless another continuum is named, on B3LYP-D4's structures, which a learned potential proposed, and with B3LYP-D4's vibrations. Any CCSD(T) is Psi4 1.11's DLPNO, with MP2's correction to the basis limit and ωB97M-V's solvation. The separate reactants are the cluster alone, and the etchant with its waters, each at 1 mol/L but for water, which is pure.", "Against eight measured equilibria, ωB97M-V's net reactions are 28 kJ/mol (109%) too favourable for the four in which HF replaces a borate's OH, and 6 (47%) off on average for the rest.", {"for": ["HF"], "about": "Against the NBS tables (Wagman et al., J. Phys. Chem. Ref. Data 11, Suppl. 2, 1982), ωB97M-V in SMD hydrates a lone HF 14 kJ/mol (43%) too weakly, and a water 4 kJ/mol (16%) too strongly, which by itself makes the side with HF too high."}], "members": [{"member": "water", "ωB97M-V": -26.4, "PBE0-D3(BJ)": -20.6, "r²SCAN-D4": -27.1, "LC-ωPBE-D3(BJ)": -25.0, "CCSD(T)": -24.7, "ωB97M-V in C-PCM": -31.6}, {"member": "HF", "ωB97M-V": -41.9, "PBE0-D3(BJ)": -33.9, "r²SCAN-D4": -44.8, "LC-ωPBE-D3(BJ)": -38.5, "CCSD(T)": -40.9, "ωB97M-V in C-PCM": -45.4}], "agreement": {"margin": 4.0, "all methods": {"on_each_member's_sign": {"agree": 2, "disagree": 0}, "on_each_pair's_order": {"agree": 1, "disagree": 0}}, "PBE0-D3(BJ) against ωB97M-V": {"on_each_member's_sign": {"agree": 2, "disagree": 0}, "on_each_pair's_order": {"agree": 1, "disagree": 0}, "mean_difference": 6.9, "mean_absolute_difference_as_percent_of_the_mean_size": 20.2, "mean_absolute_difference_in_changes_between_members_as_percent_of_their_mean_size": 14.2}, "r²SCAN-D4 against ωB97M-V": {"on_each_member's_sign": {"agree": 2, "disagree": 0}, "on_each_pair's_order": {"agree": 1, "disagree": 0}, "mean_difference": -1.8, "mean_absolute_difference_as_percent_of_the_mean_size": 5.3, "mean_absolute_difference_in_changes_between_members_as_percent_of_their_mean_size": 14.2}, "LC-ωPBE-D3(BJ) against ωB97M-V": {"on_each_member's_sign": {"agree": 2, "disagree": 0}, "on_each_pair's_order": {"agree": 1, "disagree": 0}, "mean_difference": 2.4, "mean_absolute_difference_as_percent_of_the_mean_size": 7.0, "mean_absolute_difference_in_changes_between_members_as_percent_of_their_mean_size": 12.9}, "CCSD(T) against ωB97M-V": {"on_each_member's_sign": {"agree": 2, "disagree": 0}, "on_each_pair's_order": {"agree": 1, "disagree": 0}, "mean_difference": 1.35, "mean_absolute_difference_as_percent_of_the_mean_size": 4.0, "mean_absolute_difference_in_changes_between_members_as_percent_of_their_mean_size": 4.5}, "ωB97M-V in C-PCM against ωB97M-V": {"on_each_member's_sign": {"agree": 2, "disagree": 0}, "on_each_pair's_order": {"agree": 1, "disagree": 0}, "mean_difference": -4.35, "mean_absolute_difference_as_percent_of_the_mean_size": 12.7, "mean_absolute_difference_in_changes_between_members_as_percent_of_their_mean_size": 11.0}}}]}